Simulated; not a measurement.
{"formula": "C11H14OS", "space_group": "P-1", "property": "effective masses", "method": {"name": "r²SCAN+rVV10 without spin–orbit coupling or phonons, as the bare bands' conductivity masses, averaged over each edge's carriers at 300 K", "program": "The DFT code and BoltzTraP2 26.3.1"}, "notes": ["A carrier's mass is the harmonic mean over directions.", "The distance to the next band is the least at one k-point, among the states within 0.1 eV of the edge.", "Values are capped at 50 mₑ. A heavier mass is only rough, and the interpolation's noise can make it far too light.", "Coordinates of k are in the reciprocal axes of the conventional cell.", "The remaining notes are on the crystal's structure and ground state.", "In a crystal of molecules, the gap in r²SCAN+rVV10 was typically 35 to 45% narrower than by G₀W₀ in our tests."], "caution": "Some of these results are doubtful; see the notes after them.", "values": {"electron_mass_mₑ": 6.4, "electron_masses_by_direction_mₑ": {"at 6° from [1−10]": 3.1, "at 3° from [111]": 8.6, "at 6° from [11−1]": 39}, "electron_density_of_states_mass_mₑ": 6.8, "effective_density_of_conduction_states_at_300_K_per_cm3": 4.5e+20, "conduction_bottom_at": "zone-boundary point k = (0.5, 0, 0.5)", "distance_to_the_next_conduction_band_eV": 0.01, "hole_mass_mₑ": 3.5, "hole_masses_by_direction_mₑ": {"along a": 1.5, "at 2° from the normal to the ac plane": 5.4, "normal to the ab plane": "over 50"}, "hole_density_of_states_mass_mₑ": 4.2, "effective_density_of_valence_states_at_300_K_per_cm3": 2.2e+20, "valence_top_at": "zone-boundary point k = (0, 0, 0.5)", "distance_to_the_next_valence_band_eV": 0.44}, "structure": {"cell": {"a": 6.934, "b": 7.101, "c": 11.488, "alpha": 87.89, "beta": 80.37, "gamma": 61.31}, "sites": [["C", "2i", -0.0033, 0.271, 0.4235], ["C", "2i", 0.0932, 0.2055, 0.1997], ["C", "2i", 0.1087, 0.1116, 0.3198], ["C", "2i", 0.2079, 0.0331, 0.1006], ["C", "2i", 0.2254, 0.2147, 0.701], ["C", "2i", 0.3177, 0.9394, 0.8572], ["C", "2i", 0.3245, 0.987, 0.7367], ["C", "2i", 0.4155, 0.7253, 0.8887], ["C", "2i", 0.4255, 0.8174, 0.6517], ["C", "2i", 0.4777, 0.3958, 0.317], ["C", "2i", 0.4822, 0.4408, 0.1981], ["H", "2i", 0.0183, 0.8078, 0.495], ["H", "2i", 0.0838, 0.6919, 0.8053], ["H", "2i", 0.044, 0.3007, 0.7299], ["H", "2i", 0.0971, 0.35, 0.4295], ["H", "2i", 0.1674, 0.6039, 0.5906], ["H", "2i", 0.1299, 0.9305, 0.1059], ["H", "2i", 0.1659, 0.3136, 0.1948], ["H", "2i", 0.2594, 0.2207, 0.6053], ["H", "2i", 0.2948, 0.3017, 0.7405], ["H", "2i", 0.3845, 0.9346, 0.1056], ["H", "2i", 0.4125, 0.6869, 0.9807], ["H", "2i", 0.3995, 0.527, 0.3836], ["H", "2i", 0.4061, 0.6069, 0.174], ["H", "2i", 0.4257, 0.8551, 0.5591], ["O", "2i", 0.2094, 0.9186, 0.3315], ["S", "2i", 0.1815, 0.1606, 0.9606]], "relaxed_in": "r²SCAN+rVV10", "starting_structure": "a measured one from the Crystallography Open Database"}, "ground_state": {"method": "r²SCAN+rVV10", "program": "dft", "energy_above_hull_meV_per_atom": 120, "magnetic_order": "none"}, "notes_on_the_results": {"notes": ["Holes, whose edge lies at the zone-boundary point k = (0, 0, 0.5): 1.52 mₑ along a, 5.39 at 2° from the normal to the ac plane and 350 normal to the ab plane, with a harmonic mean of 3.55. Their density-of-states mass, with all bands and valleys, is 4.20 mₑ. At the edge's own wavevector, the next band lies 0.55 eV lower. Among the states within 0.1 eV of the edge, that vertical distance falls to about 0.44 eV.", "HSE06 puts the conduction bottom at zone-boundary point k = (0, 0.5, −0.5), so the electrons' masses may differ from these.", "The remaining notes are on the crystal's structure and ground state.", "Its volume ends 9% smaller than in the measured structure from which it began. The calculation leaves out thermal and zero-point expansion."], "on_the_method": {"known_error": "We have no test on crystals of molecules or on bands as narrow as its electrons' and holes', whose masses depend strongly on the functional, and whose real carriers often hop as small polarons."}}, "run_times": {"this_property": ["r²SCAN+rVV10 single point with band energies, 5 runs (54 atoms, 24 k-points): from 11 s (bands at 34 k-points) to 39 s (bands at 320 k-points) on 16 vCPUs (AMD EPYC), summing to 2.0 min.", "BoltzTraP2, band interpolation and Boltzmann transport (54 atoms, 7 bands, 355 irreducible k-points): 4 s on 4 vCPUs (Intel Xeon).", "Together these used 33 vCPU-minutes."]}}